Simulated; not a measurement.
{"material": "amorphous SiO₂/largely crystalline HfO₂ with an oxide layer of 75% Zr and 25% Ca", "family": "dipole layers between amorphous silica and largely crystalline hafnia", "design": {"dopant": "Zr", "codopant": "Ca", "share": 25}, "added_cations_1e14_per_cm2": {"Ca": 1.81, "Zr": 5.44}, "method": "Learned potentials made this structure. NEP89 quenched the two films, and PET-MAD relaxed them, and then, with every mass set to 25 u, melted the middle of the stack at 5000 K, held it at 3200 K for 4.5 ps, cooled it to 1400 K in 9 ps and then to 100 K, and relaxed it. r²SCAN at 500 eV (PAW, Γ point, dipole correction) then relaxed it for up to 12 steps, towards 0.12 eV/Å. Atoms tagged 0 stayed where the potentials put them, and those tagged 2 moved as one body. The undoped stacks' and crystalline oxides' values were calculated beforehand in the DFT code, with the same PAW files. A threshold shift is the vacuum step of a blank, which is the same stack with a layer of HfO₂, less this stack's.", "check_against_measurements": "This method missed its check: for six elements, differences between mean shifts were 0.32 V off, where 0.25 was allowed and predicting no change gives 0.44. That supports a large change's direction, and not its size. The other quantities are unchecked. No measured shift was compared for Ca. No measured shift was compared for Zr.", "limits": "There is no silicon channel, gate metal or fixed charge, and the layer was put at the interface by hand. The potentials have no explicit long-range electrostatics. PET-MAD's energies favour large dipoles more than r²SCAN's do, so it probably exaggerates differences between layers. The slab's free faces can set its gap. The melt's height is fixed by an assumed volume for each oxide, which the added thickness mostly repeats.", "note": "This is one small glass. Its step scatters from glass to glass by 0.6 to 1.2 V, depending on the layer, so only the mean of many is a prediction. A state's shares are as the DFT code divides it among the atoms, and another division would give other shares.", "zero_of_the_shifts": "The blank only adds HfO₂ to HfO₂, which should shift nothing, yet its vacuum step lies 0.26 ± 0.05 V from that of the stack with no layer, for an unknown cause. So the zero of these shifts is unsure by about that much, and those from the blank were mostly more negative than the measured ones.", "threshold_shift_of_all_cells_V": {"mean": -0.308, "standard_error": 0.065, "cells": 126, "mean_from_the_stack_with_no_layer": -0.053}, "r2SCAN": {"vacuum_step_hafnia_less_silica_eV": -0.631, "slab_gap_eV": 3.865, "highest_filled_state_shares": {"Si": 0.0, "O": 0.95, "Hf": 0.05, "Zr": 0.0, "Ca": 0.0}, "lowest_empty_state_shares": {"Si": 0.03, "O": 0.35, "Hf": 0.06, "Zr": 0.56, "Ca": 0.0}, "threshold_shift_V": -0.996, "largest_force_left_eV_per_angstrom": 0.051, "dopants": {"Ca": {"effective_coordination_number": 4.85, "oxygen_bond_angstrom": 2.415, "share_of_its_oxygens_on_Si": 0.5, "share_of_its_oxygens_on_Hf": 0.67}, "Zr": {"effective_coordination_number": 4.92, "oxygen_bond_angstrom": 2.053, "share_of_its_oxygens_on_Si": 0.57, "share_of_its_oxygens_on_Hf": 0.46}}, "Si_O_Si_bridges": 38, "oxygens_on_one_Si": 20, "O_O_bonds": 0}, "structure_from_the_learned_potentials": {"cell_angstrom": [10.5, 10.5, 29.0], "elements": "Si Si O O Si O O Si O Si Si Si O O O O Si Si O O O O Si O O O O O Si O Si O O O O O Si O Si O Si O O O O O O O O O Si O Si Si Si Si O Si O O O O O Si Si O O O O O O Si O O O O O O Hf O O O O O Hf O O Hf O Hf O O Hf O O O Hf Hf O Hf Hf O O Hf O O O O Hf Hf O Hf Hf Hf O O O O Hf O O O O O O O Hf O Hf Hf O O Hf O O O O Hf Hf Hf O Hf O O Zr Ca O O Zr O O O Zr Zr O Ca O O O Zr O O Zr O O O", "tags": "1001111011100101110100101010010110101001110001111110100011100001001110101122122121122222211111211212222112122221212111122211111121222121212111221111111111111111111111", "positions_angstrom": [[8.078, 4.294, 15.957], [10.06, 7.42, 6.306], [2.42, 7.739, 7.444], [3.679, 8.032, 9.758], [6.084, 9.659, 14.923], [0.567, 3.537, 9.421], [8.0, 3.685, 10.533], [6.4, 3.985, 6.852], [6.127, 0.28, 10.89], [1.771, 3.743, 14.828], [8.547, 2.315, 11.164], [7.18, 6.887, 6.0], [9.618, 8.591, 7.358], [1.256, 5.175, 14.115], [2.889, 2.609, 8.368], [1.195, 9.758, 10.418], [0.372, 3.811, 11.004], [7.57, 4.888, 9.554], [6.654, 5.325, 5.91], [9.975, 5.123, 11.545], [2.307, 5.9, 5.648], [6.117, 7.909, 5.269], [5.876, 6.017, 11.885], [0.992, 3.598, 6.842], [4.121, 3.965, 10.036], [8.722, 7.001, 5.44], [8.612, 7.427, 11.839], [6.251, 1.048, 8.416], [8.091, 9.01, 7.722], [4.669, 5.066, 12.405], [3.432, 8.661, 8.294], [2.368, 1.254, 10.706], [2.851, 7.269, 12.215], [0.709, 1.144, 8.29], [6.477, 4.56, 16.096], [4.889, 4.062, 7.422], [9.475, 6.582, 10.781], [2.571, 5.163, 8.123], [4.986, 8.916, 5.894], [0.452, 7.196, 10.732], [1.744, 0.346, 9.32], [7.633, 1.83, 12.396], [0.806, 8.001, 5.402], [0.138, 6.085, 7.067], [6.625, 2.439, 6.271], [6.204, 10.452, 13.506], [8.434, 1.22, 9.986], [8.264, 2.914, 15.135], [10.09, 2.531, 11.619], [8.732, 6.037, 9.469], [3.919, 8.146, 11.356], [2.778, 10.134, 8.287], [2.118, 10.37, 11.669], [1.266, 2.675, 8.177], [3.678, 4.028, 8.488], [6.469, 0.862, 6.791], [5.371, 7.57, 11.752], [6.218, 1.007, 12.335], [7.298, 8.515, 14.818], [7.447, 4.266, 8.051], [7.717, 10.283, 6.735], [4.834, 8.659, 7.5], [3.55, 8.438, 5.207], [7.11, 0.364, 9.62], [1.484, 5.181, 6.897], [7.299, 7.582, 7.485], [1.769, 4.27, 11.702], [7.711, 9.419, 9.225], [4.688, 8.922, 15.071], [5.354, 0.035, 5.866], [5.046, 2.085, 12.585], [2.321, 7.546, 5.829], [5.257, 6.284, 18.023], [8.458, 1.414, 17.665], [3.683, 4.31, 23.742], [6.128, 7.804, 23.789], [7.826, 0.84, 20.045], [6.448, 6.052, 21.977], [7.565, 0.804, 22.257], [10.383, 4.252, 19.68], [3.727, 6.049, 21.781], [3.169, 3.285, 14.183], [2.549, 7.818, 20.149], [8.982, 9.552, 21.78], [7.566, 4.304, 22.263], [8.936, 7.805, 23.738], [3.682, 0.805, 23.732], [2.317, 7.802, 22.259], [6.123, 0.8, 23.782], [1.468, 4.225, 18.395], [5.094, 4.352, 19.743], [1.307, 0.531, 16.279], [9.206, 9.641, 19.67], [7.799, 4.241, 19.996], [8.93, 0.806, 23.734], [6.941, 5.88, 13.096], [3.94, 6.076, 19.704], [10.23, 6.052, 23.366], [7.849, 7.823, 20.237], [2.317, 4.304, 22.263], [4.982, 9.55, 23.361], [6.447, 2.554, 21.975], [1.202, 9.553, 21.979], [6.599, 0.58, 18.091], [1.695, 4.533, 16.31], [6.127, 4.299, 23.793], [1.421, 7.884, 16.146], [8.976, 2.558, 21.781], [4.979, 6.051, 23.369], [2.313, 0.804, 22.262], [3.726, 2.56, 21.783], [9.2, 5.953, 19.607], [7.568, 7.802, 22.263], [4.151, 2.523, 19.64], [1.198, 6.052, 21.972], [10.282, 7.706, 19.875], [0.063, 6.102, 17.8], [0.253, 2.482, 17.824], [9.15, 2.502, 19.356], [8.934, 4.31, 23.739], [3.73, 9.55, 21.777], [1.196, 2.553, 21.972], [2.642, 0.751, 20.097], [5.09, 7.796, 20.103], [9.596, 10.422, 15.04], [0.142, 9.568, 18.199], [1.412, 0.752, 18.393], [6.276, 0.407, 16.02], [10.229, 9.552, 23.368], [6.519, 4.552, 18.252], [0.878, 7.8, 23.789], [0.873, 0.804, 23.79], [4.979, 2.553, 23.368], [2.76, 2.545, 18.204], [0.877, 4.3, 23.789], [10.397, 0.928, 19.824], [3.686, 7.803, 23.731], [3.994, 9.547, 19.694], [10.228, 2.553, 23.366], [0.419, 6.166, 15.76], [2.601, 4.331, 20.105], [6.572, 7.823, 18.704], [6.453, 9.551, 21.969], [8.976, 6.054, 21.78], [3.722, 3.472, 11.935], [5.56, 2.581, 15.255], [7.78, 6.272, 18.215], [1.465, 10.308, 13.124], [8.261, 7.15, 13.807], [2.679, 9.438, 18.15], [0.544, 2.727, 14.852], [5.301, 9.296, 18.023], [1.179, 6.383, 12.431], [0.857, 9.676, 14.966], [8.914, 5.618, 15.32], [3.876, 7.867, 16.676], [10.457, 7.387, 13.982], [5.157, 0.749, 19.653], [6.359, 5.592, 10.375], [9.72, 1.692, 16.002], [2.582, 6.141, 18.206], [8.512, 3.985, 17.506], [1.247, 7.845, 18.518], [7.829, 9.376, 18.21], [5.771, 2.578, 17.976], [3.597, 9.682, 11.763]]}, "structure_after_r2SCAN": {"cell_angstrom": [10.5, 10.5, 29.0], "elements": "Si Si O O Si O O Si O Si Si Si O O O O Si Si O O O O Si O O O O O Si O Si O O O O O Si O Si O Si O O O O O O O O O Si O Si Si Si Si O Si O O O O O Si Si O O O O O O Si O O O O O O Hf O O O O O Hf O O Hf O Hf O O Hf O O O Hf Hf O Hf Hf O O Hf O O O O Hf Hf O Hf Hf Hf O O O O Hf O O O O O O O Hf O Hf Hf O O Hf O O O O Hf Hf Hf O Hf O O Zr Ca O O Zr O O O Zr Zr O Ca O O O Zr O O Zr O O O", "tags": "1001111011100101110100101010010110101001110001111110100011100001001110101122122121122222211111211212222112122221212111122211111121222121212111221111111111111111111111", "positions_angstrom": [[8.211, 4.188, 15.705], [10.06, 7.42, 6.306], [2.42, 7.739, 7.444], [3.701, 8.022, 9.746], [6.168, 9.577, 14.774], [0.551, 3.559, 9.374], [8.025, 3.71, 10.546], [6.4, 3.985, 6.852], [6.165, 0.326, 10.833], [1.796, 3.666, 14.617], [8.617, 2.328, 11.114], [7.18, 6.887, 6.0], [9.618, 8.591, 7.358], [1.309, 5.114, 13.929], [2.889, 2.609, 8.368], [1.221, 9.745, 10.396], [0.435, 3.822, 10.961], [7.606, 4.894, 9.535], [6.654, 5.325, 5.91], [10.047, 5.135, 11.489], [2.307, 5.9, 5.648], [6.117, 7.909, 5.269], [5.921, 6.047, 11.809], [0.992, 3.598, 6.842], [4.192, 3.959, 10.002], [8.722, 7.001, 5.44], [8.738, 7.461, 11.722], [6.251, 1.048, 8.416], [8.091, 9.01, 7.722], [4.704, 5.12, 12.349], [3.432, 8.661, 8.294], [2.374, 1.26, 10.656], [2.926, 7.365, 12.232], [0.709, 1.144, 8.29], [6.615, 4.464, 15.879], [4.889, 4.062, 7.422], [9.573, 6.574, 10.678], [2.571, 5.163, 8.123], [4.986, 8.916, 5.894], [0.57, 7.141, 10.58], [1.744, 0.348, 9.306], [7.75, 1.776, 12.341], [0.806, 8.001, 5.402], [0.138, 6.085, 7.067], [6.625, 2.439, 6.271], [6.33, 10.35, 13.358], [8.486, 1.272, 9.896], [8.358, 2.795, 14.903], [10.159, 2.54, 11.569], [8.788, 6.013, 9.402], [3.992, 8.199, 11.331], [2.778, 10.134, 8.287], [2.172, 10.374, 11.616], [1.266, 2.675, 8.177], [3.678, 4.028, 8.488], [6.469, 0.862, 6.791], [5.445, 7.61, 11.697], [6.319, 1.002, 12.288], [7.366, 8.42, 14.737], [7.447, 4.266, 8.051], [7.717, 10.283, 6.735], [4.834, 8.659, 7.5], [3.55, 8.438, 5.207], [7.162, 0.393, 9.588], [1.484, 5.181, 6.897], [7.299, 7.582, 7.485], [1.866, 4.272, 11.573], [7.746, 9.432, 9.223], [4.751, 8.877, 14.865], [5.354, 0.035, 5.866], [5.188, 2.109, 12.597], [2.321, 7.546, 5.829], [5.419, 6.15, 17.782], [8.591, 1.319, 17.462], [3.877, 4.17, 23.484], [6.322, 7.665, 23.532], [7.998, 0.702, 19.807], [6.642, 5.913, 21.72], [7.759, 0.665, 21.999], [10.557, 4.139, 19.458], [3.921, 5.91, 21.523], [3.199, 3.23, 13.987], [2.742, 7.688, 19.888], [9.176, 9.412, 21.523], [7.759, 4.164, 22.006], [9.13, 7.665, 23.48], [3.876, 0.666, 23.475], [2.51, 7.662, 22.001], [6.317, 0.66, 23.524], [1.623, 4.084, 18.173], [5.277, 4.226, 19.509], [1.427, 0.465, 16.061], [9.379, 9.502, 19.418], [7.982, 4.1, 19.734], [9.124, 0.667, 23.476], [7.044, 5.873, 12.955], [4.113, 5.943, 19.451], [10.424, 5.912, 23.108], [8.038, 7.686, 19.97], [2.51, 4.164, 22.006], [5.175, 9.41, 23.103], [6.641, 2.415, 21.717], [1.396, 9.413, 21.721], [6.758, 0.452, 17.904], [1.764, 4.423, 16.098], [6.321, 4.16, 23.535], [1.564, 7.756, 15.963], [9.169, 2.418, 21.523], [5.173, 5.911, 23.111], [2.507, 0.665, 22.004], [3.92, 2.421, 21.525], [9.373, 5.844, 19.365], [7.762, 7.662, 22.005], [4.318, 2.402, 19.388], [1.391, 5.912, 21.714], [10.472, 7.592, 19.649], [0.198, 6.0, 17.6], [0.403, 2.366, 17.615], [9.328, 2.377, 19.152], [9.128, 4.17, 23.481], [3.923, 9.41, 21.519], [1.39, 2.413, 21.714], [2.823, 0.626, 19.836], [5.274, 7.661, 19.857], [9.672, 10.307, 14.899], [0.294, 9.439, 17.934], [1.571, 0.633, 18.161], [6.388, 0.318, 15.848], [10.423, 9.412, 23.11], [6.689, 4.424, 18.024], [1.072, 7.66, 23.531], [1.066, 0.665, 23.533], [5.172, 2.413, 23.11], [2.926, 2.42, 17.941], [1.071, 4.161, 23.531], [10.572, 0.783, 19.586], [3.88, 7.664, 23.474], [4.162, 9.416, 19.439], [10.421, 2.413, 23.108], [0.513, 6.074, 15.593], [2.792, 4.182, 19.85], [6.738, 7.694, 18.457], [6.646, 9.411, 21.712], [9.17, 5.915, 21.523], [3.825, 3.467, 11.911], [5.696, 2.462, 15.185], [7.946, 6.142, 17.974], [1.53, 10.285, 13.059], [8.373, 7.125, 13.673], [2.835, 9.315, 17.898], [0.591, 2.643, 14.604], [5.459, 9.166, 17.783], [1.287, 6.393, 12.31], [0.936, 9.552, 14.844], [9.027, 5.527, 15.088], [4.028, 7.694, 16.426], [10.562, 7.358, 13.844], [5.326, 0.624, 19.43], [6.38, 5.629, 10.294], [9.817, 1.594, 15.806], [2.736, 6.0, 17.96], [8.693, 3.875, 17.232], [1.423, 7.728, 18.286], [7.992, 9.255, 17.968], [5.906, 2.458, 17.72], [3.68, 9.748, 11.678]]}, "run_times": ["melt and quench of 2 cells with the learned potential PET-MAD, 64 runs (166 atoms): 1,982 to 6,646 s each on 4 vCPUs (AMD EPYC, Intel Xeon).", "r²SCAN relaxation, 126 runs (166 atoms): 110 to 870 s each on 16 vCPUs (AMD EPYC, Intel Xeon).", "HSE06 single point, 4 runs (166 atoms): 451 to 991 s each on 16 vCPUs (AMD EPYC, Intel Xeon)."]}